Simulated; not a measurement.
{"formula": "NaCuMgF6", "space_group": "P312", "property": "magnetic ground state among collinear orders", "method": {"name": "r²SCAN", "program": "dft", "known_error": "On insulators without a U in our tests, it told rightly whether a magnet has a net moment or is an antiferromagnet in 124 of 135, missed measured ordered moments by 0.4 μB on average, and gave an order to 9 of 22 that really have none. Its competing phases and elements may have used any of our builds. Put on one zero, their energies agreed within 0.13 meV per atom in nine of ten, but about one magnetic run in fifty ended in another state."}, "notes": ["The moments are spins alone, and a site's is that within a sphere whose radius is about 0.4 of its atom's shortest bond."], "caution": "Some of these results are doubtful; see the notes after them.", "values": {"magnetic_order": "antiferromagnetic", "kind_of_order_is_decided_in_this_method": true, "net_moment_μB_per_formula_unit": 0.0, "site_moments_μB": {"Cu": [1.22, -1.22], "F": [0.13, -0.13]}, "list_of_orders": [{"order": "the ground state's order (spins opposed in all of the Cu–Cu pairs at 4.86 Å and none at 5.11 Å)", "energy_meV_per_magnetic_atom": -0.5}, {"order": "parallel spins", "energy_meV_per_magnetic_atom": 0}, {"order": "spins opposed in half of the Cu–Cu pairs at 4.86 Å and 2/3 at 5.11 Å", "energy_meV_per_magnetic_atom": 0.1}, {"order": "spins opposed in none of the Cu–Cu pairs at 4.86 Å and 2/3 at 5.11 Å", "energy_meV_per_magnetic_atom": 0.2}]}, "structure": {"cell": {"a": 5.11, "c": 4.858}, "sites": [["Na", "1a", 0, 0, 0], ["Cu", "1d", "1/3", "2/3", 0.5], ["Mg", "1f", "2/3", "1/3", 0.5], ["F", "6l", 0.0133, 0.3692, 0.2853]], "relaxed_in": "r²SCAN", "starting_structure": "a calculated one from the Alexandria database"}, "ground_state": {"method": "r²SCAN", "program": "dft", "energy_above_hull_meV_per_atom": 0}, "notes_on_the_results": {"notes": ["By their coarse meshes of k-points, the list's energies can be several meV off.", "The lowest orders that were compared lie within 1 meV per magnetic atom of each other, so in this method the crystal would order only below about 10 K, if at all, unless other pairs of spins couple more strongly.", "Spins are opposed in all of the Cu–Cu pairs at 4.86 Å and in none at 5.11 Å. The spins form alternating (001) layers, 4.9 Å apart.", "This is the lowest state found from six collinear starts. The list's distances and energies, per Cu, are from rougher runs with fewer k-points, on the structure relaxed from parallel spins. With the full k-points, and relaxed only where that promised a gain, this state lies 0.5 meV per Cu below parallel spins. Relaxing this order promised next to no gain, so its structure is the one to which the parallel start relaxed. The list leaves out further states, from +0.4 up.", "Without a U, the gap in r²SCAN of a compound with moments on an open d shell can be several times too narrow."]}}